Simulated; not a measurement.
{"formula": "Cu2AuSbS4", "space_group": "I-42m", "property": "band gap", "method": {"name": "HSE06, without phonons or spin–orbit coupling, but for the values that name the coupling", "program": "dft", "known_error": "In our tests on 80 compounds of Cu or Ag, HSE06 missed the measured gap by 0.35 eV on average, and was usually too narrow."}, "notes": ["The change that spin–orbit coupling makes to the gap is from HSE06 made self-consistent with it.", "The remaining notes are on the crystal's structure and ground state.", "r²SCAN puts Cu's and Ag's filled d levels too high, so such a compound's gap is typically 0.6 to 1.1 eV too narrow, and can close."], "caution": "Some of these results are doubtful; see the notes after them.", "values": {"band_gap_eV": 0.31, "gap_type": "direct", "valence_top_at": "Γ", "conduction_bottom_at": "Γ", "least_direct_gap_eV": 0.31, "band_gap_with_spin_orbit_eV": 0.29, "least_direct_gap_with_spin_orbit_eV": 0.29}, "structure": {"cell": {"a": 5.528, "c": 10.812}, "sites": [["Cu", "4d", 0, 0.5, 0.25], ["Au", "2a", 0, 0, 0], ["Sb", "2b", 0, 0, 0.5], ["S", "8i", 0.2449, 0.2449, 0.3613]], "relaxed_in": "r²SCAN", "starting_structure": "a calculated one from the Alexandria database"}, "ground_state": {"method": "r²SCAN", "program": "dft", "energy_above_hull_meV_per_atom": 99, "band_gap_eV": 0.0, "band_gap_with_spin_orbit_eV": 0.0, "magnetic_order": "none"}, "notes_on_the_results": {"notes": ["In so narrow a gap the coupling may have inverted the bands, which this calculation doesn't check."]}, "run_times": {"this_property": ["HSE06 single point with band energies, 3 runs (8 atoms, 5×5×5 k-mesh, bands at 3 k-points): 29 to 34 s each on 16 vCPUs (AMD EPYC), summing to 92 s.", "HSE06 single point (8 atoms, 5×5×5 k-mesh): 20 s on 16 vCPUs (AMD EPYC).", "HSE06+SOC single point with band energies, 5 runs (8 atoms, 5×5×5 k-mesh): from 4.4 min (bands at 3 k-points) to 5.1 min (bands at 15 k-points) on 16 vCPUs (AMD EPYC), summing to 24 min.", "Together these used 6.8 vCPU-hours."]}}